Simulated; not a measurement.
{"formula": "(H3O)2KAlF6", "space_group": "Pa-3", "property": "orbital make-up of the electronic states", "method": {"name": "r²SCAN, with Löwdin's projections of the states", "program": "our DFT code", "known_error": "In our tests on 61 crystals, our DFT code and VASP agreed within 0.05 eV on a centre and 1 point on a share nine times in ten, but another choice of orbitals often changes a share by 10 to 60% of itself, and typically moves a centre by 0.1 eV, or by 0.3 for an early metal's d and 0.7 for a metal's p."}, "notes": ["Our DFT code projects the states on free atoms' orbitals, made orthogonal by Löwdin's method, and our own script averages over energy, so counts and shares are approximate.", "A shell's centre is the mean energy of the middle 80% of its filled states, over all its element's atoms, and its marks are the means around their 10% and 90% points. Its count includes its share of the bonds, so a formally empty shell has one too.", "What a shell has below the lowest energy that is counted, as in the 2s bands of N, O and F, is left out, so its count can be short.", "Energies are from the valence-band top, and states are counted down to −12 eV, or −17 for K 3p. A shell may have gaps between its marks, so its centre is a mean and needn't be a level. Weight in a distant band can pull a mark far out, and the centre too.", "The shares of the highest filled and the lowest empty state are means over any states that are degenerate with them. Those within 0.3 eV can differ, since a flatter band nearby can outweigh that state.", "The remaining notes are on the crystal's structure and ground state.", "The gap in r²SCAN is typically 20 to 30% too narrow, by our tests."], "caution": "Some of these results are doubtful; see the notes after them.", "values": {"filled_shells": {"K 3p": {"electrons_per_atom": 6.0, "centre_eV": -8.9, "lower_mark_eV": -8.9, "upper_mark_eV": -8.9}, "Al 3p": {"electrons_per_atom": 0.5, "centre_eV": -2.55, "lower_mark_eV": -3.5, "upper_mark_eV": -1.5}, "O 2p": {"electrons_per_atom": 5.0, "centre_eV": -3.86, "lower_mark_eV": -6.6, "upper_mark_eV": -0.6}, "H 1s": {"electrons_per_atom": 0.4, "centre_eV": -6.5, "lower_mark_eV": -6.6, "upper_mark_eV": -4.5}, "F 2p": {"electrons_per_atom": 5.7, "centre_eV": -1.27, "lower_mark_eV": -3.3, "upper_mark_eV": -0.2}}, "shares_within_0.3_eV_of_the_valence_band_top_percent": {"F 2p": 93, "O 2p": 7}, "shares_within_0.3_eV_of_the_conduction_band_bottom_percent": {"H 1s": 16, "F 2p": 1, "Al 3p": 1, "O 2p": 1, "the rest": 82}, "shares_of_the_highest_filled_state_percent": {"F 2p": 97, "O 2p": 2}, "shares_of_the_lowest_empty_state_percent": {"H 1s": 16, "the rest": 84}}, "structure": {"cell": {"a": 8.602}, "sites": [["K", "4a", 0, 0, 0], ["Al", "4b", 0.5, 0.5, 0.5], ["O", "8c", 0.1934, 0.1934, 0.1934], ["H", "24d", 0.1375, 0.2017, 0.6993], ["F", "24d", 0.0491, 0.0606, 0.6959]], "relaxed_in": "r²SCAN", "starting_structure": "a measured one from the Crystallography Open Database"}, "ground_state": {"method": "r²SCAN", "program": "our DFT code", "energy_above_hull_meV_per_atom": 0, "magnetic_order": "none"}, "notes_on_the_results": {"notes": ["The highest energy at which K 3p holds most of the states is −8.87 eV, and the next band begins 2.25 eV above that.", "The rest of the states lies in shells that aren't named, such as most elements' outer s, or in no orbital, as between the atoms. At the conduction-band bottom it is so large that the named shells are a poor description. Most metals' empty p shells aren't projected on, so their neighbours' counts and shares take in part of that weight."]}, "run_times": {"this_property": ["Our DFT code, r²SCAN single point with density of states (64 atoms, 3×3×3 k-mesh, 7×7×7 k-mesh for the density of states): 32 s on 16 vCPUs (AMD EPYC)."]}}